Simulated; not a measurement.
{"formula": "NaCaTlSn", "space_group": "F-43m", "property": "orbital make-up of the electronic states", "method": {"name": "r²SCAN, with Löwdin's projections of the states", "program": "our DFT code", "known_error": "In our tests on 61 crystals, our DFT code and VASP agreed within 0.05 eV on a centre and 1 point on a share nine times in ten, but another choice of orbitals often changes a share by 10 to 60% of itself, and typically moves a centre by 0.1 eV, or by 0.3 for an early metal's d and 0.7 for a metal's p."}, "notes": ["Our DFT code projects the states on free atoms' orbitals, made orthogonal by Löwdin's method, and our own script averages over energy, so counts and shares are approximate.", "A shell's centre is the mean energy of the middle 80% of its filled states, over all its element's atoms, and its marks are the means around their 10% and 90% points. Its count includes its share of the bonds, so a formally empty shell has one too.", "Energies are from the valence-band top, and states are counted down to −17 eV. A shell may have gaps between its marks, so its centre is a mean and needn't be a level. Weight in a distant band can pull a mark far out, and the centre too.", "The shares of the highest filled and the lowest empty state are means over any states that are degenerate with them. Those within 0.3 eV can differ, since a flatter band nearby can outweigh that state.", "The rest of the states lies in shells that aren't named, such as most elements' outer s, or in no orbital, as between the atoms. Most metals' empty p shells aren't projected on, so their neighbours' counts and shares take in part of that weight.", "The empty d shell of Ca is projected on for the shares, and not for the counts.", "The d shell of Ca is wide enough to take in part of the neighbours' states, so its weight in the filled states can be too high.", "These states are calculated without spin–orbit coupling, which would split Sn 5p and Tl 6p, and could mix or swap the make-up of the band edges.", "The remaining notes are on the crystal's structure and ground state.", "With spin–orbit coupling a gap in r²SCAN is usually too narrow, so it needn't be nearer the real one than the gap without."], "caution": "The crystal's structure or ground state is in some doubt; see the notes after the results.", "structure": {"cell": {"a": 7.627}, "sites": [["Na", "4a", 0, 0, 0], ["Ca", "4b", 0.5, 0.5, 0.5], ["Tl", "4c", 0.25, 0.25, 0.25], ["Sn", "4d", 0.75, 0.75, 0.75]], "relaxed_in": "r²SCAN", "starting_structure": "a calculated one from the Alexandria database"}, "values": {"filled_shells": {"Tl 6s": {"electrons_per_atom": 1.8, "centre_eV": -6.45, "lower_mark_eV": -7.8, "upper_mark_eV": -2.8}, "Tl 6p": {"electrons_per_atom": 2.1, "centre_eV": -1.84, "lower_mark_eV": -5.3, "upper_mark_eV": -0.7}, "Sn 5s": {"electrons_per_atom": 1.6, "centre_eV": -6.72, "lower_mark_eV": -7.9, "upper_mark_eV": -4.4}, "Sn 5p": {"electrons_per_atom": 3.4, "centre_eV": -1.35, "lower_mark_eV": -3.4, "upper_mark_eV": -0.4}}, "shares_within_0.3_eV_of_the_valence_band_top_percent": {"Sn 5p": 61, "Ca 3d": 11, "Tl 6s": 11, "Tl 6p": 9, "Sn 5s": 2, "the rest": 6}, "shares_within_0.3_eV_of_the_conduction_band_bottom_percent": {"Tl 6p": 59, "Ca 3d": 21, "Sn 5p": 12, "Sn 5s": 3, "Tl 6s": 1, "the rest": 5}, "shares_of_the_highest_filled_state_percent": {"Sn 5p": 69, "Tl 6s": 17, "Ca 3d": 8, "Tl 6p": 1, "the rest": 6}, "shares_of_the_lowest_empty_state_percent": {"Tl 6p": 66, "Ca 3d": 32, "the rest": 2}}, "ground_state": {"method": "r²SCAN", "program": "our DFT code", "energy_above_hull_meV_per_atom": 30, "magnetic_order": "none"}, "notes_on_the_results": {"notes": ["The remaining notes are on the crystal's structure and ground state.", "In r²SCAN, a gap as narrow as this crystal's is often half the real one, or less.", "Spin–orbit coupling takes the ground state's density of states at the Fermi level from 0.00 to 0.03 per eV per atom."]}, "run_times": {"this_property": ["Our DFT code, r²SCAN single point with density of states, 2 runs (4 atoms, 7×7×7 k-mesh, 13×13×13 k-mesh for the density of states): 30 s each on 4 vCPUs (Intel Xeon).", "Of these, the runs added for the analysis of the shells (methods run: r²SCAN) used 2.0 vCPU-minutes.", "Of these, the runs added for the analysis of the band edges (methods run: r²SCAN) used 2.0 vCPU-minutes.", "A calculation may also rest on runs that weren't added for it."]}}